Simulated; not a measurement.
{"formula": "SrCuSF", "space_group": "P4/nmm", "property": "Bader charges", "method": {"name": "r²SCAN, with Bader's analysis of the density", "program": "our DFT code", "known_error": "In our tests on over 100 crystals, our DFT code's and VASP's mean charges of an element differed by 0.01 e in the median, and by about 0.3 e at most, in perchlorates, where our DFT code's match a calculation with all the electrons."}, "notes": ["A Bader charge is not an oxidation state: in a salt it's usually smaller, and in an alloy it also counts how the atoms share the space.", "Our own script averages the atoms' charges, and gives any maximum of the density on a bond between two like atoms of a non-metal or metalloid to those atoms.", "The remaining notes are on the crystal's structure and ground state.", "r²SCAN puts Cu's and Ag's filled d levels too high, so such a compound's gap is typically 0.6 to 1.1 eV too narrow, and can close."], "values": {"mean_charges_e": {"Sr": 1.62, "Cu": 0.42, "S": -1.18, "F": -0.86}, "mean_basin_volumes_Å3": {"Sr": 16.5, "Cu": 12.8, "S": 24.2, "F": 13.5}}, "structure": {"origin_choice": 2, "cell": {"a": 3.935, "c": 8.663}, "sites": [["Sr", "2c", 0.25, 0.25, 0.3308], ["Cu", "2a", 0.75, 0.25, 0], ["S", "2c", 0.25, 0.25, 0.8396], ["F", "2b", 0.75, 0.25, 0.5]], "relaxed_in": "r²SCAN", "starting_structure": "a calculated one from the Materials Project"}, "ground_state": {"method": "r²SCAN", "program": "our DFT code", "energy_above_hull_meV_per_atom": 0, "magnetic_order": "none"}, "run_times": {"this_property": ["Our DFT code, r²SCAN single point with Bader charges (8 atoms, 294 k-points): 6 s on 4 vCPUs (AMD EPYC)."]}}